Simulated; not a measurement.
{"formula": "GaIrS", "space_group": "Pmn2_1", "property": "Bader charges", "method": {"name": "r²SCAN, with Bader's analysis of the density", "program": "our DFT code", "known_error": "In our tests on over 100 crystals, our DFT code's and VASP's mean charges of an element differed by 0.01 e in the median, and by about 0.3 e at most, in perchlorates, where our DFT code's match a calculation with all the electrons."}, "notes": ["A Bader charge is not an oxidation state: in a salt it's usually smaller, and in an alloy it also counts how the atoms share the space.", "Our own script averages the atoms' charges, and gives any maximum of the density on a bond between two like atoms of a non-metal or metalloid to those atoms.", "The values leave out spin–orbit coupling.", "The remaining notes are on the crystal's structure and ground state.", "With spin–orbit coupling a gap in r²SCAN is usually too narrow, so it needn't be nearer the real one than the gap without."], "values": {"mean_charges_e": {"Ga": 0.7, "Ir": -0.24, "S": -0.46}, "mean_basin_volumes_Å3": {"Ga": 13.8, "Ir": 18.3, "S": 16.8}}, "structure": {"cell": {"a": 2.924, "b": 5.437, "c": 6.151}, "sites": [["Ga", "2a", 0, 0.0778, 0], ["Ir", "2a", 0, 0.2789, 0.3561], ["S", "2a", 0, 0.4225, 0.7376]], "relaxed_in": "r²SCAN", "starting_structure": "a calculated one from the Alexandria database"}, "ground_state": {"method": "r²SCAN", "program": "our DFT code", "energy_above_hull_meV_per_atom": 64, "magnetic_order": "none"}, "notes_on_the_results": {"notes": ["The remaining notes are on the crystal's structure and ground state.", "At its size, the gap in r²SCAN is typically 20 to 40% too narrow, by our tests, and can be under half the real one."]}, "run_times": {"this_property": ["Our DFT code, r²SCAN single point with Bader charges (6 atoms, 360 k-points): 14 s on 4 vCPUs (AMD EPYC)."]}}